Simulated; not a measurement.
{"formula": "SrPdBi2", "space_group": "Cmcm", "property": "relaxed structure and formation energy", "method": {"name": "r²SCAN+rVV10", "program": "dft"}, "notes": ["A learned potential took the relaxation's first steps, and DFT finished it. No distortion of lower symmetry was looked for, except any that an order of spins or orbitals brings, so the crystal may be unstable against one.", "The values with spin–orbit coupling rest on a further run, with no atom moved. All the others leave it out. In our tests on four compounds of Pb, formation energies lay 0.12 eV per atom below measured enthalpies on average without the coupling, and 0.03 below with it.", "The hull is built from a list of measured and predicted phases of these elements, in the same method. Most of those were relaxed by a learned potential and then loosely by DFT, which in a few left the potential's cell as it was.", "In our tests the cohesive energies of 22 transition metals missed by 0.4 eV per atom on average, and a compound carries its elements' errors in proportion.", "Without spin–orbit coupling, which lowers free atoms of Tl, Pb, Bi and Po, the cohesive energy is too high.", "The states at the Fermi level are averaged over about 0.1 eV.", "A label such as Bi1 counts that element's sites, in the structure's order.", "The formation energy is relative to fcc Sr (ferromagnetic in r²SCAN+rVV10, unlike the real metal; the moments lower that metal by about 8 meV per Sr atom), fcc Pd (ferromagnetic in r²SCAN+rVV10, unlike the real metal; the moments lower that metal by about 10 meV per Pd atom) and rhombohedral Bi."], "structure": {"cell": {"a": 4.763, "b": 19.007, "c": 5.158}, "sites": [["Sr", "4c", 0, 0.1069, 0.25], ["Pd", "4c", 0, 0.3173, 0.25], ["Bi", "4c", 0, 0.4583, 0.25], ["Bi", "4c", 0, 0.7447, 0.25]], "relaxed_in": "r²SCAN+rVV10", "before_relaxation": {"source": "a calculated one from the Open Quantum Materials Database", "space_group": "Cmcm", "cell": {"a": 4.776, "b": 19.336, "c": 5.267}, "sites": [["Sr", "4c", 0, 0.1077, 0.25], ["Pd", "4c", 0, 0.3188, 0.25], ["Bi", "4c", 0, 0.4594, 0.25], ["Bi", "4c", 0, 0.7435, 0.25]]}}, "values": {"formation_energy_eV_per_atom": -0.635, "energy_above_hull_meV_per_atom": 42, "cohesive_energy_eV_per_atom": 3.51, "band_gap_eV": 0.0, "states_at_fermi_level_per_eV_per_atom": 0.39, "unenhanced_sommerfeld_coefficient_mJ_per_K2_per_mol_of_atoms": 0.91, "density_g_per_cm3": 8.7, "volume_Å3_per_atom": 29.19, "magnetic_order": "none", "formation_energy_with_spin_orbit_eV_per_atom": -0.611, "band_gap_with_spin_orbit_eV": 0.0, "states_at_fermi_level_with_spin_orbit_per_eV_per_atom": 0.37, "dimensions_of_bonding": 3, "is_polar": false, "nearest_neighbours_Å": {"Pd–Bi": 2.68, "Sr–Bi": 3.54}, "neighbours": {"Sr": "10 Bi at 3.54 to 3.82 Å and 4 Pd at 3.79 Å", "Pd": "5 Bi (1 at 2.68, 2 at 2.75 and 2 at 2.84 Å) and 4 Sr at 3.79 Å", "Bi1": "1 Pd at 2.68 Å, 2 Bi at 3.03 Å and 6 Sr (2 at 3.70 and 4 at 3.72 Å)", "Bi2": "4 Pd (2 at 2.75 and 2 at 2.84 Å), 4 Bi at 3.52 Å and 4 Sr (2 at 3.54 and 2 at 3.82 Å)"}, "lowest_mixture_of_other_formulas": [{"formula": "Sr2Pd3Bi4", "space_group": "I4/mmm", "share_of_atoms": 0.562, "formation_energy_eV_per_atom": -0.66, "structure_is_by_analogy": true}, {"formula": "Sr2Bi3", "space_group": "Pnna", "share_of_atoms": 0.312, "formation_energy_eV_per_atom": -0.855, "structure_is_from": "the Materials Project"}, {"formula": "PdBi", "space_group": "P6_3/mmc", "share_of_atoms": 0.125, "formation_energy_eV_per_atom": -0.306, "structure_is_from": "the Materials Project"}], "energy_above_that_mixture_meV_per_atom": 42}, "notes_on_the_results": {"notes": ["Another structure of this formula, one from Alexandria in space group P4/nmm, lies 9 meV per atom below the crystal. That structure has a formation energy of −0.644 eV per atom and 28.2 Å³ per atom, and is listed with 8 atoms in its primitive cell. On its own mesh of k-points, that structure's gap is zero in r²SCAN+rVV10.", "No lower state came from starting with parallel or opposed spins."], "on_the_method": {"known_error": "On compounds with a large volume per atom in our tests, it missed measured formation enthalpies by 0.06 eV per atom and volumes by 1.7% on average. Its competing phases and elements may have used any of our builds. Put on one zero, their energies agreed within 0.13 meV per atom in nine of ten, but about one magnetic run in fifty ended in another state."}}, "run_times": {"relaxation_and_ground_state": ["The learned potential PET-MAD, first guess at the structure, which DFT may not use (8 atoms): 13 s on 4 vCPUs (AMD EPYC).", "r²SCAN+rVV10 single point, 5 runs (8 atoms): from 16 s (200 k-points, light settings) to 25 s (192 k-points, light settings) on 4 vCPUs (Intel Xeon), summing to 1.8 min.", "r²SCAN+rVV10 single point, 8 runs: from 11 s (8 atoms, 189 k-points, spin-polarised, light settings) to 26 s (16 atoms, 100 k-points, spin-polarised, light settings) on 16 vCPUs (Intel Xeon), summing to 2.4 min.", "r²SCAN+rVV10 relaxation, 2 runs (8 atoms): 20 s (160 k-points, 7 steps) and 36 s (450 k-points, 6 steps) on 16 vCPUs (Intel Xeon).", "r²SCAN+rVV10 single point with band energies (8 atoms, 216 k-points, bands at 202 k-points): 12 s on 16 vCPUs (Intel Xeon).", "r²SCAN+rVV10 single point with density of states (8 atoms, 72 k-points, 576-point k-mesh for the density of states): 12 s on 16 vCPUs (Intel Xeon).", "r²SCAN+rVV10+SOC single point with density of states (8 atoms, 72 k-points, 576-point k-mesh for the density of states): 28 s on 16 vCPUs (Intel Xeon).", "Together these used 76 vCPU-minutes."]}}